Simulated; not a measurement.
{"formula": "K3Mo2O7Br", "space_group": "P6_3/mmc", "property": "large polarons", "method": {"name": "r²SCAN, by Fröhlich's model and Feynman's solution of it, from the band masses, the Born charges and the vibrations at Γ", "program": "dft", "known_error": "In our tests on six simple semiconductors and halides, the electrons' coupling lay within 20% of the value that follows from measurements in five (listed by Devreese, arXiv:cond-mat/0004497) and was half of it in CuCl (whose measured phonon we took from memory), and holes, edges of d or f bands and compounds of Pb, Bi or Po weren't tested."}, "notes": ["Spin–orbit coupling is left out. Where an edge is made of the levels of Br, other than s levels, it can change that carrier's mass severalfold, and the other values change with the mass.", "Masses are in electron masses, at the polar phonons' energy from each band edge, and α is the Fröhlich coupling. The model leaves out short-range forces, which can trap a carrier whatever its α.", "The remaining notes are on the crystal's structure and ground state.", "In a wide-gap oxide of Ti, V, Nb, Ta, Mo or W, the gap in r²SCAN is typically 0 to 15% below the measured edge of absorption, by our tests."], "values": {"electron_frohlich_coupling": 12.4, "electron_polaron_binding_meV": null, "electron_polaron_mass_m_e": null, "hole_frohlich_coupling": null, "hole_polaron_binding_meV": null, "hole_polaron_mass_m_e": null, "mean_longitudinal_polar_phonon_meV": 28}, "structure": {"cell": {"a": 5.997, "c": 15.626}, "sites": [["K", "2c", "1/3", "2/3", 0.25], ["K", "4f", "1/3", "2/3", 0.5409], ["Mo", "4e", 0, 0, 0.13], ["O", "2b", 0, 0, 0.25], ["O", "12k", 0.157, 0.314, 0.0917], ["Br", "2d", "1/3", "2/3", 0.75]], "relaxed_in": "r²SCAN", "starting_structure": "a calculated one from the Materials Project"}, "ground_state": {"method": "r²SCAN", "program": "dft", "energy_above_hull_meV_per_atom": 12, "magnetic_order": "none"}, "notes_on_the_results": {"notes": ["ε∞ is 2.86 and ε₀ is 8.13, and 1/ε∞ − 1/ε₀, as a mean over directions, is 0.226. The longitudinal polar modes that screen most lie between 14 and 116 meV. One mean stands for them only roughly.", "Electrons, at M: the conductivity mass is 4.5, and α uses ⟨√m⟩² = 5.1. Summed over the polar modes, α is 12.36, and with a mean phonon of 28 meV the length √(ħ/2mω) is 5.2 Å. The polaron is bound by 529 meV, and its mass is 2400. With the band's anisotropy, the coupling adds to the polaron's mass, to first order, as α = 16.63 would in a round band. By direction and band, the masses run from about 1.8 to 25 or more, so one mass stands for them only roughly. The polaron's binding and mass count as no value, since so strongly coupled a carrier may well trap itself and hop, which a large polaron's model doesn't describe.", "Holes, at M: by our interpolation, one of their bands is flat, or curves the other way, in some direction, so no mass is given, and the model isn't applied.", "Each band within 0.12 eV of an edge is calculated out to 0.4 Å⁻¹ from it, and interpolated smoothly between the calculated directions. The conductivity mass is from the carriers' mean squared speed in those bands, by Boltzmann's weights. Their kT is set to two fifths of the phonons' energy, so that a parabolic band's current would be carried at that energy.", "For the coupling and the range of masses, a band is taken as a parabola in each direction, which understates α and the polaron's mass where it flattens further out. Where it doesn't reach the phonons' energy, the parabola is fitted where it comes nearest to that, and is rough. In the coupling, a split-off band counts by its Boltzmann factor at 300 K, or is left out if it's over 0.04 eV away and flat in some direction. A polaron's mass is the conductivity mass times the factor that Feynman's whole solution gives for the ellipsoid that best fits its band."]}, "run_times": {"this_property": ["r²SCAN DFPT Γ-point phonons, permittivity and Born charges with their ground state (26 atoms, 32 k-points, further k-points of its own for the field's response): 86 s on 16 vCPUs (Intel Xeon).", "r²SCAN single point with band energies (26 atoms, 32 k-points, bands at 49 k-points): 14 s on 16 vCPUs (Intel Xeon).", "r²SCAN single point with band energies (26 atoms, 32 k-points, bands at 169 k-points): 80 s on 4 vCPUs (Intel Xeon).", "Together these used 32 vCPU-minutes."]}}